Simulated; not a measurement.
{"material": "amorphous SiO₂/largely crystalline HfO₂ with an oxide layer of 75% Ra and 25% Ta", "family": "dipole layers between amorphous silica and largely crystalline hafnia", "design": {"dopant": "Ra", "codopant": "Ta", "share": 25}, "added_cations_1e14_per_cm2": {"Ra": 5.44, "Ta": 1.81}, "method": "Learned potentials made this structure. NEP89 quenched the two films, and PET-MAD relaxed them, and then, with every mass set to 25 u, melted the middle of the stack at 5000 K, held it at 3200 K for 4.5 ps, cooled it to 1400 K in 9 ps and then to 100 K, and relaxed it. r²SCAN at 500 eV (PAW, Γ point, dipole correction) then relaxed it for up to 12 steps, towards 0.12 eV/Å. Atoms tagged 0 stayed where the potentials put them, and those tagged 2 moved as one body. The undoped stacks' and crystalline oxides' values were calculated beforehand in the DFT code, with the same PAW files. A threshold shift is the vacuum step of a blank, which is the same stack with a layer of HfO₂, less this stack's.", "check_against_measurements": "This method missed its check: for six elements, differences between mean shifts were 0.32 V off, where 0.25 was allowed and predicting no change gives 0.44. That supports a large change's direction, and not its size. The other quantities are unchecked. No measured shift was compared for Ra.", "limits": "There is no silicon channel, gate metal or fixed charge, and the layer was put at the interface by hand. The potentials have no explicit long-range electrostatics. PET-MAD's energies favour large dipoles more than r²SCAN's do, so it probably exaggerates differences between layers. The slab's free faces can set its gap. The melt's height is fixed by an assumed volume for each oxide, which the added thickness mostly repeats.", "note": "This is one small glass. Its step scatters from glass to glass by 0.6 to 1.2 V, depending on the layer, so only the mean of many is a prediction. A state's shares are as the DFT code divides it among the atoms, and another division would give other shares.", "zero_of_the_shifts": "The blank only adds HfO₂ to HfO₂, which should shift nothing, yet its vacuum step lies 0.26 ± 0.05 V from that of the stack with no layer, for an unknown cause. So the zero of these shifts is unsure by about that much, and those from the blank were mostly more negative than the measured ones.", "threshold_shift_of_all_cells_V": {"mean": -0.951, "standard_error": 0.089, "cells": 128, "mean_from_the_stack_with_no_layer": -0.686}, "r2SCAN": {"vacuum_step_hafnia_less_silica_eV": -0.991, "slab_gap_eV": 4.106, "highest_filled_state_shares": {"Si": 0.0, "O": 0.95, "Hf": 0.01, "Ra": 0.03, "Ta": 0.01}, "lowest_empty_state_shares": {"Si": 0.04, "O": 0.37, "Hf": 0.0, "Ra": 0.01, "Ta": 0.58}, "threshold_shift_V": -0.793, "largest_force_left_eV_per_angstrom": 0.313, "dopants": {"Ra": {"effective_coordination_number": 5.94, "oxygen_bond_angstrom": 2.795, "share_of_its_oxygens_on_Si": 0.25, "share_of_its_oxygens_on_Hf": 0.71}, "Ta": {"effective_coordination_number": 4.61, "oxygen_bond_angstrom": 1.917, "share_of_its_oxygens_on_Si": 0.6, "share_of_its_oxygens_on_Hf": 0.2}}, "Si_O_Si_bridges": 43, "oxygens_on_one_Si": 10, "O_O_bonds": 0}, "structure_from_the_learned_potentials": {"cell_angstrom": [10.5, 10.5, 30.0], "elements": "Si Si Si O O Si O Si O O O O O Si O Si O Si O O O Si O O Si O O O O O Si Si Si O Si Si O Si O O O O Si O Si O O O O O Si Si O O O Si Si O O O Si O O Si O O O O O O O O O O Hf O Hf Hf Hf O O Hf O O O O O O Hf Hf O Hf Hf O O Hf Hf O O Hf Hf Hf O O O Hf O Hf O Hf Hf O O O O O Hf O O Hf O O O O O O O O O O Hf O O O O O Hf O O Hf O O O Hf O O O O O O Ra O Ta Ra Ra Ra O Ra O O Ra Ta O", "tags": "0111111110000101010111011111001000110011111001111100000000010000100101112111222211211221122121221212212121112212111211221111212112112221212222211111111111111111111", "positions_angstrom": [[6.223, 4.49, 6.488], [6.461, 4.372, 9.579], [8.552, 2.688, 10.35], [1.66, 2.351, 11.074], [2.449, 3.516, 14.383], [1.876, 3.938, 10.645], [1.138, 4.74, 9.437], [2.807, 4.658, 13.334], [1.751, 4.712, 12.094], [4.187, 0.811, 5.837], [7.568, 8.087, 5.939], [6.368, 3.982, 8.016], [7.666, 4.291, 5.74], [4.03, 8.419, 11.656], [9.73, 7.758, 7.42], [1.646, 2.227, 14.971], [4.166, 2.169, 8.032], [7.931, 0.371, 11.958], [9.373, 4.705, 7.674], [8.409, 1.943, 11.773], [6.541, 8.056, 16.438], [4.409, 6.267, 13.893], [4.89, 8.663, 6.292], [2.743, 6.104, 14.146], [9.111, 8.217, 11.632], [5.974, 5.855, 9.956], [7.804, 7.646, 10.783], [6.913, 0.048, 10.717], [3.679, 10.112, 8.131], [10.27, 10.38, 7.148], [7.489, 0.199, 9.189], [9.988, 9.17, 8.162], [6.169, 7.696, 6.748], [6.127, 0.39, 8.313], [6.426, 7.426, 9.934], [4.38, 2.708, 10.917], [9.416, 6.224, 5.391], [9.2, 7.764, 5.885], [0.13, 2.529, 15.269], [5.833, 3.132, 10.462], [3.465, 3.895, 10.311], [10.486, 7.81, 10.802], [1.271, 8.69, 10.355], [8.571, 9.499, 8.839], [10.389, 3.931, 8.687], [5.232, 8.304, 10.606], [8.19, 1.659, 9.147], [10.051, 3.099, 10.036], [2.66, 7.965, 10.856], [9.17, 9.875, 11.629], [9.216, 4.729, 6.044], [3.746, 9.859, 6.511], [6.428, 7.874, 8.372], [5.076, 3.48, 5.882], [2.205, 9.547, 5.97], [0.645, 10.102, 5.815], [0.906, 2.618, 6.145], [0.977, 9.071, 8.782], [0.717, 1.18, 5.343], [7.946, 4.184, 10.173], [3.995, 2.358, 6.411], [5.842, 6.102, 6.45], [2.51, 2.918, 6.019], [4.596, 0.791, 8.794], [4.11, 1.156, 10.301], [0.59, 2.769, 7.765], [10.373, 3.712, 5.468], [1.351, 10.13, 11.142], [10.183, 8.895, 5.119], [3.751, 9.909, 12.278], [1.776, 1.065, 13.725], [7.656, 5.822, 14.377], [9.603, 4.621, 23.058], [3.369, 3.063, 18.876], [10.482, 7.543, 17.694], [5.154, 2.604, 16.522], [0.854, 0.486, 23.351], [6.103, 8.395, 24.448], [2.599, 3.148, 24.451], [6.103, 9.869, 23.059], [2.94, 5.778, 19.144], [5.927, 1.886, 20.783], [6.102, 1.896, 22.866], [5.787, 1.262, 18.768], [4.392, 0.696, 21.219], [4.351, 1.852, 24.823], [0.853, 1.857, 24.824], [4.333, 3.245, 21.179], [3.892, 1.339, 17.647], [9.603, 3.15, 24.451], [2.604, 9.871, 23.065], [0.834, 10.121, 19.117], [6.1, 3.147, 24.45], [7.599, 8.386, 20.699], [0.853, 7.105, 24.824], [9.606, 8.399, 24.452], [2.674, 1.977, 20.719], [2.603, 1.899, 22.865], [0.994, 3.067, 20.541], [4.353, 0.485, 23.35], [4.35, 5.733, 23.344], [6.798, 2.638, 17.491], [6.106, 7.145, 22.861], [4.357, 5.931, 21.28], [7.849, 1.852, 24.822], [9.743, 1.973, 20.642], [6.308, 3.573, 19.477], [4.469, 4.597, 19.712], [7.854, 7.102, 24.817], [0.852, 5.738, 23.348], [5.917, 7.388, 20.814], [0.849, 4.299, 24.877], [0.781, 6.4, 21.172], [8.921, 3.423, 19.465], [1.776, 8.225, 19.152], [4.351, 4.293, 24.872], [9.411, 7.313, 20.805], [9.849, 8.743, 19.508], [9.609, 1.901, 22.867], [2.604, 8.397, 24.45], [8.977, 7.044, 16.442], [7.71, 1.231, 16.573], [1.201, 6.38, 16.797], [7.89, 5.833, 21.184], [7.851, 4.294, 24.873], [7.816, 1.125, 21.101], [9.605, 9.871, 23.064], [4.332, 8.329, 20.233], [5.173, 6.183, 15.279], [6.102, 4.618, 23.058], [2.63, 7.13, 20.6], [0.417, 9.437, 17.166], [4.354, 7.1, 24.817], [2.602, 7.148, 22.864], [9.614, 7.151, 22.864], [9.908, 0.995, 18.923], [7.852, 5.733, 23.346], [5.981, 6.141, 19.187], [2.6, 4.621, 23.062], [7.853, 0.483, 23.351], [4.355, 9.542, 24.875], [7.851, 9.543, 24.876], [0.855, 9.547, 24.881], [7.812, 5.036, 19.306], [2.448, 1.699, 16.249], [9.261, 7.79, 13.135], [4.402, 4.867, 12.99], [7.408, 4.714, 17.208], [3.98, 2.236, 12.415], [4.45, 10.182, 16.811], [10.235, 5.863, 14.28], [0.875, 0.529, 21.137], [7.162, 6.345, 16.008], [0.901, 4.004, 18.013], [3.691, 7.728, 17.138], [5.24, 0.661, 14.519], [7.425, 0.173, 13.434], [9.575, 0.064, 15.068], [9.439, 6.229, 19.014], [4.543, 7.597, 12.983], [7.345, 9.672, 18.338], [2.457, 0.881, 11.98], [2.572, 0.655, 19.07]]}, "structure_after_r2SCAN": {"cell_angstrom": [10.5, 10.5, 30.0], "elements": "Si Si Si O O Si O Si O O O O O Si O Si O Si O O O Si O O Si O O O O O Si Si Si O Si Si O Si O O O O Si O Si O O O O O Si Si O O O Si Si O O O Si O O Si O O O O O O O O O O Hf O Hf Hf Hf O O Hf O O O O O O Hf Hf O Hf Hf O O Hf Hf O O Hf Hf Hf O O O Hf O Hf O Hf Hf O O O O O Hf O O Hf O O O O O O O O O O Hf O O O O O Hf O O Hf O O O Hf O O O O O O Ra O Ta Ra Ra Ra O Ra O O Ra Ta O", "tags": "0111111110000101010111011111001000110011111001111100000000010000100101112111222211211221122121221212212121112212111211221111212112112221212222211111111111111111111", "positions_angstrom": [[6.223, 4.49, 6.488], [6.378, 4.33, 9.605], [8.517, 2.649, 10.368], [1.556, 2.208, 11.017], [1.788, 3.536, 14.46], [1.704, 3.822, 10.658], [1.137, 4.71, 9.398], [2.202, 4.63, 13.376], [1.275, 4.555, 12.057], [4.187, 0.811, 5.837], [7.568, 8.087, 5.939], [6.368, 3.982, 8.016], [7.666, 4.291, 5.74], [3.833, 8.33, 11.658], [9.73, 7.758, 7.42], [0.958, 2.191, 14.866], [4.166, 2.169, 8.032], [7.751, 0.347, 12.014], [9.373, 4.705, 7.674], [8.358, 1.874, 11.762], [5.732, 8.011, 16.376], [3.781, 6.208, 13.94], [4.89, 8.663, 6.292], [2.094, 6.133, 14.055], [8.97, 8.138, 11.694], [5.893, 5.825, 9.918], [7.667, 7.642, 10.791], [6.871, 0.003, 10.679], [3.679, 10.112, 8.131], [10.27, 10.38, 7.148], [7.483, 0.188, 9.187], [9.988, 9.17, 8.162], [6.169, 7.696, 6.748], [6.127, 0.39, 8.313], [6.314, 7.401, 9.941], [4.254, 2.637, 10.991], [9.416, 6.224, 5.391], [9.2, 7.764, 5.885], [-0.597, 2.454, 14.761], [5.685, 3.15, 10.502], [3.312, 3.843, 10.456], [10.294, 7.867, 10.74], [1.14, 8.677, 10.374], [8.571, 9.499, 8.839], [10.389, 3.931, 8.687], [5.083, 8.198, 10.654], [8.196, 1.643, 9.136], [10.004, 3.146, 10.052], [2.493, 7.881, 10.834], [8.974, 9.78, 11.908], [9.216, 4.729, 6.044], [3.746, 9.859, 6.511], [6.428, 7.874, 8.372], [5.076, 3.48, 5.882], [2.205, 9.547, 5.97], [0.645, 10.102, 5.815], [0.906, 2.618, 6.145], [0.977, 9.071, 8.782], [0.717, 1.18, 5.343], [7.852, 4.124, 10.224], [3.995, 2.358, 6.411], [5.842, 6.102, 6.45], [2.51, 2.918, 6.019], [4.596, 0.791, 8.794], [4.105, 1.117, 10.291], [0.59, 2.769, 7.765], [10.373, 3.712, 5.468], [1.209, 10.088, 11.174], [10.183, 8.895, 5.119], [3.582, 9.823, 12.272], [1.498, 1.005, 13.783], [6.768, 5.838, 14.388], [8.519, 4.253, 23.119], [2.338, 2.7, 18.941], [9.58, 7.158, 17.822], [4.128, 2.125, 16.418], [-0.23, 0.118, 23.412], [5.019, 8.027, 24.508], [1.515, 2.78, 24.511], [5.019, 9.501, 23.119], [1.851, 5.368, 19.245], [4.857, 1.489, 20.778], [5.018, 1.528, 22.926], [4.738, 0.902, 18.74], [3.32, 0.326, 21.275], [3.267, 1.484, 24.884], [-0.232, 1.489, 24.884], [3.294, 2.869, 21.247], [2.812, 1.002, 17.587], [8.518, 2.782, 24.511], [1.52, 9.503, 23.125], [-0.151, 9.752, 19.249], [5.015, 2.779, 24.51], [6.528, 7.999, 20.718], [-0.231, 6.737, 24.884], [8.522, 8.031, 24.513], [1.63, 1.619, 20.759], [1.519, 1.531, 22.925], [-0.054, 2.7, 20.637], [3.268, 0.117, 23.41], [3.266, 5.365, 23.404], [5.702, 2.348, 17.455], [5.022, 6.777, 22.922], [3.297, 5.542, 21.352], [6.764, 1.484, 24.882], [8.694, 1.639, 20.704], [5.254, 3.207, 19.498], [3.417, 4.221, 19.777], [6.769, 6.734, 24.878], [-0.232, 5.37, 23.408], [4.854, 7.004, 20.861], [-0.236, 3.931, 24.937], [-0.288, 6.026, 21.269], [7.867, 3.071, 19.544], [0.757, 7.842, 19.229], [3.267, 3.925, 24.932], [8.335, 6.92, 20.875], [8.885, 8.39, 19.725], [8.524, 1.533, 22.927], [1.519, 8.029, 24.511], [8.083, 6.747, 16.562], [6.816, 1.048, 16.618], [0.27, 6.039, 16.85], [6.774, 5.451, 21.228], [6.767, 3.926, 24.933], [6.741, 0.753, 21.14], [8.521, 9.503, 23.124], [3.25, 7.944, 20.356], [4.31, 6.055, 15.424], [5.018, 4.25, 23.119], [1.564, 6.724, 20.678], [-0.645, 9.086, 17.331], [3.27, 6.732, 24.877], [1.517, 6.78, 22.924], [8.529, 6.783, 22.925], [8.91, 0.639, 19.018], [6.767, 5.365, 23.406], [4.891, 5.778, 19.217], [1.515, 4.253, 23.122], [6.768, 0.115, 23.411], [3.271, 9.174, 24.936], [6.767, 9.175, 24.936], [-0.229, 9.179, 24.941], [6.762, 4.678, 19.314], [1.315, 1.709, 16.36], [9.115, 7.49, 13.114], [3.811, 4.794, 13.091], [6.351, 4.471, 17.225], [3.815, 2.097, 12.459], [3.066, 9.837, 16.704], [9.4, 5.373, 14.372], [-0.16, 0.166, 21.224], [6.289, 6.224, 16.053], [-0.092, 3.607, 18.083], [2.762, 7.351, 17.309], [4.881, -0.24, 14.794], [7.036, 0.249, 13.403], [9.007, -0.067, 15.172], [8.412, 5.864, 19.086], [4.174, 7.49, 13.036], [6.689, 9.481, 18.48], [2.298, 0.83, 12.092], [1.533, 0.332, 19.105]]}, "run_times": ["melt and quench of 2 cells with the learned potential PET-MAD, 64 runs (163 atoms): 2,093 to 5,482 s each on 4 vCPUs (AMD EPYC, Intel Xeon).", "r²SCAN relaxation, 128 runs (163 atoms): 359 to 2,235 s each on 16 vCPUs (AMD EPYC, Intel Xeon).", "HSE06 single point, 4 runs (163 atoms): 521 to 1,198 s each on 16 vCPUs (AMD EPYC, Intel Xeon)."]}